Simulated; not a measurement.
{"formula": "Nb6WAl", "space_group": "Amm2", "property": "plasma frequency and Fermi velocity", "method": {"name": "r²SCAN", "program": "The DFT code and BoltzTraP2 26.3.1", "known_error": "In our tests on 28 metals, its plasma frequencies missed the measured ones by 13% in the median and were mostly too high, most of all in the magnets Fe and FeSn, at 1.7 and 2.6 times the measured."}, "notes": ["BoltzTraP2 interpolated the bands from 622 irreducible k-points. The sums over the Fermi surface are at 300 K, without spin–orbit coupling. The plasma frequency is Drude's, unscreened. All electrons are taken to have one mean free path λ, which isn't calculated. Correlations that make electrons heavier are left out."], "values": {"plasma_frequency_eV": 4.02, "rms_fermi_velocity_1e5_m_per_s": 3.8, "resistivity_times_mean_free_path_1e-16_ohm_m2": 12.8, "lowest_plasma_frequency_eV": 3.25, "highest_plasma_frequency_eV": 4.94, "resistivity_times_mean_free_path_along_best_axis_1e-16_ohm_m2": 8.81, "resistivity_times_mean_free_path_along_worst_axis_1e-16_ohm_m2": 20.2}, "structure": {"cell": {"a": 4.597, "b": 6.516, "c": 9.283}, "sites": [["Nb", "2a", 0, 0, 0], ["Nb", "2b", 0.5, 0, 0.2586], ["Nb", "4d", 0, 0.2411, 0.2581], ["Nb", "4e", 0.5, 0.2455, 0.5071], ["W", "2a", 0, 0, 0.5158], ["Al", "2b", 0.5, 0, 0.7592]], "relaxed_in": "r²SCAN", "starting_structure": "a calculated one from the Alexandria database"}, "ground_state": {"method": "r²SCAN", "program": "dft", "energy_above_hull_meV_per_atom": 44, "magnetic_order": "none"}, "notes_on_the_results": {"notes": ["The plasma frequency is 4.94 eV along b, 3.66 along c and 3.25 along a, with a root mean square of 4.02. On their own k-mesh, these sums have 0.74 states per eV and atom at the Fermi level.", "The resistivity times λ is 8.81 × 10⁻¹⁶ Ω m² along b, 14.1 along c and 20.2 along a, with a harmonic mean of 12.8."]}, "run_times": {"this_property": ["r²SCAN single point with band energies (8 atoms, 336 k-points, bands at 96 k-points): 24 s on 4 vCPUs (Intel Xeon).", "r²SCAN single point with band energies, 4 runs (8 atoms, 336 k-points): from 12 s to 32 s (both of those: bands at 320 k-points) on 16 vCPUs, summing to 89 s.", "BoltzTraP2, band interpolation and Boltzmann transport, 3 runs (8 atoms, 8 bands): from 6 s (96 irreducible k-points) to 7 s (622 irreducible k-points) on 4 vCPUs (AMD EPYC), summing to 20 s.", "Together these used 27 vCPU-minutes."]}}